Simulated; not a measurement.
{"formula": "C14H13BrO3", "space_group": "P-1", "property": "relaxed structure and formation energy", "method": {"name": "r²SCAN+rVV10", "program": "dft", "known_error": "On molecular and organic crystals with hydrogen in our tests, none with a Hubbard U, it put 14 formation energies 0.1 eV per atom below their measured enthalpies, and made volumes 5% too small, on average. Its competing phases and elements may have used any of our builds. Put on one zero, their energies agreed within 0.13 meV per atom in nine of ten, but about one magnetic run in fifty ended in another state."}, "notes": ["The hull is built from a list of measured and predicted phases of these elements, in the same method. Most of those were relaxed by a learned potential and then loosely by DFT, which in a few left the potential's cell as it was.", "The formation energy leaves out zero-point energy, which matters with so much hydrogen.", "The cohesive energy is relative to free atoms, and not to free molecules.", "An organic compound can lie far above the hull and still keep, since its bonds change only over high barriers.", "The groups are judged by their atoms' distances, and leave out bonds to metals.", "A label such as C1 counts that element's sites, in the structure's order.", "The formation energy is relative to graphite, H₂ molecules, O₂ molecules and solid Br₂.", "Our list of phases has no other structure of this formula, so none was compared.", "In a crystal of molecules, the gap in r²SCAN+rVV10 was typically 35 to 45% narrower than by G₀W₀ in our tests."], "caution": "Some of these results are doubtful; see the notes after them.", "values": {"formation_energy_eV_per_atom": -0.192, "energy_above_hull_meV_per_atom": 217, "cohesive_energy_eV_per_atom": 4.98, "band_gap_eV": 3.47, "gap_is_direct": false, "least_direct_gap_eV": 3.48, "density_g_per_cm3": 1.68, "volume_Å3_per_atom": 9.84, "magnetic_order": "none", "covalent_groups_of_non_metals_per_formula_unit": {"C14H13BrO3": 1}, "dimensions_of_bonding": 0, "is_polar": false, "nearest_neighbours_Å": {"C–H": 1.08, "C–O": 1.21, "C–C": 1.33, "C–Br": 1.86}, "neighbours": {"C1": "2 O at 1.21 and 1.36 Å and 1 C at 1.47 Å", "C2, C3, C5, C10, C11 and C14": "1 H at 1.08 to 1.09 Å and 2 C at 1.33 to 1.49 Å (C–C–C 109 to 121°)", "C4": "3 H at 1.09 Å and 1 C at 1.49 Å", "C6": "2 C at 1.33 and 1.47 Å (109° apart) and 1 Br at 1.86 Å", "C7": "1 H at 1.09 Å, 1 O at 1.45 Å and 2 C at 1.49 and 1.55 Å", "C8": "3 C (2 at 1.40 and 1 at 1.51 Å)", "C9": "1 H at 1.09 Å and 3 C (1 at 1.51, 1 at 1.53 and 1 at 1.55 Å)", "C12": "1 O at 1.22 Å and 2 C at 1.49 and 1.51 Å", "C13": "2 H at 1.10 Å (105° apart) and 2 C at 1.51 and 1.53 Å (C–C–C 114°)", "H1, H2, H3, H4, H5, H6, H7, H8, H9, H10, H11, H12 and H13": "1 C at 1.08 to 1.10 Å", "O1": "2 C at 1.36 and 1.45 Å (110° apart)", "O2 and O3": "1 C at 1.21 to 1.22 Å", "Br": "1 C at 1.86 Å"}, "lowest_mixture_of_other_formulas": [{"formula": "C", "share_of_atoms": 0.403}, {"formula": "(H3O)Br·2H2O", "space_group": "Cc", "share_of_atoms": 0.355, "formation_energy_eV_per_atom": -0.978, "structure_is_from": "the Materials Project"}, {"formula": "CH4", "space_group": "I-43m", "share_of_atoms": 0.242, "formation_energy_eV_per_atom": -0.258, "structure_is_from": "the Materials Project"}], "energy_above_that_mixture_meV_per_atom": 217}, "structure": {"cell": {"a": 5.905, "b": 9.998, "c": 11.196, "alpha": 68.53, "beta": 83.52, "gamma": 84.79}, "sites": [["C", "2i", -0.0114, 0.4462, 0.1677], ["C", "2i", 0.0564, 0.2499, 0.5674], ["C", "2i", 0.0823, 0.1868, 0.4742], ["C", "2i", 0.2377, 0.0677, 0.8705], ["C", "2i", 0.236, 0.3199, 0.5851], ["C", "2i", 0.2219, 0.4959, 0.1393], ["C", "2i", 0.2385, 0.2576, 0.1631], ["C", "2i", 0.2875, 0.192, 0.3976], ["C", "2i", 0.3044, 0.1355, 0.289], ["C", "2i", 0.3677, 0.3886, 0.1325], ["C", "2i", 0.4422, 0.3237, 0.5106], ["C", "2i", 0.4631, 0.0257, 0.8151], ["C", "2i", 0.461, 0.9319, 0.7361], ["C", "2i", 0.4677, 0.2605, 0.4177], ["H", "2i", 0.0588, 0.8666, 0.5401], ["H", "2i", 0.1031, 0.7568, 0.3729], ["H", "2i", 0.0953, 0.0598, 0.82], ["H", "2i", 0.2147, 0.993, 0.9703], ["H", "2i", 0.2161, 0.3699, 0.6572], ["H", "2i", 0.2394, 0.176, 0.8723], ["H", "2i", 0.1789, 0.0539, 0.31], ["H", "2i", 0.254, 0.2164, 0.0843], ["H", "2i", 0.3316, 0.8524, 0.7813], ["H", "2i", 0.3722, 0.7312, 0.6417], ["H", "2i", 0.3956, 1.0022, 0.6444], ["H", "2i", 0.4488, 0.609, 0.8831], ["H", "2i", 0.4166, 0.6223, 0.4763], ["O", "2i", 0.0019, 0.3052, 0.1789], ["O", "2i", 0.1906, 0.4898, 0.8206], ["O", "2i", 0.3573, 0.9368, 0.1662], ["Br", "2i", 0.28, 0.6801, 0.1286]], "relaxed_in": "r²SCAN+rVV10", "before_relaxation": {"source": "a measured one from the Crystallography Open Database", "space_group": "P-1", "cell": {"a": 6.22, "b": 10.038, "c": 10.899, "alpha": 73.25, "beta": 85.07, "gamma": 89.25}, "sites": [["C", "2i", 0.0278, 0.4227, 0.1643], ["C", "2i", 0.0497, 0.2468, 0.5727], ["C", "2i", 0.0891, 0.1861, 0.4724], ["C", "2i", 0.2165, 0.037, 0.8743], ["C", "2i", 0.2173, 0.3144, 0.6083], ["C", "2i", 0.2488, 0.4812, 0.1462], ["C", "2i", 0.2718, 0.2475, 0.1672], ["C", "2i", 0.2927, 0.1937, 0.4062], ["C", "2i", 0.3246, 0.1358, 0.2916], ["C", "2i", 0.3909, 0.3821, 0.145], ["C", "2i", 0.4213, 0.3207, 0.5444], ["C", "2i", 0.4381, 0.0125, 0.8186], ["C", "2i", 0.4495, 0.9211, 0.7287], ["C", "2i", 0.459, 0.2619, 0.4436], ["H", "2i", 0.025, 0.8611, 0.551], ["H", "2i", 0.0904, 0.7582, 0.3839], ["H", "2i", 0.1117, 0.04, 0.8114], ["H", "2i", 0.1776, 0.9612, 0.9526], ["H", "2i", 0.1921, 0.3562, 0.6761], ["H", "2i", 0.2158, 0.1256, 0.8952], ["H", "2i", 0.2192, 0.0571, 0.3066], ["H", "2i", 0.304, 0.2107, 0.0916], ["H", "2i", 0.3471, 0.842, 0.7643], ["H", "2i", 0.401, 0.7319, 0.6002], ["H", "2i", 0.4033, 0.9759, 0.6444], ["H", "2i", 0.4567, 0.6057, 0.8679], ["H", "2i", 0.4638, 0.6345, 0.4303], ["O", "2i", 0.0454, 0.2839, 0.1764], ["O", "2i", 0.1445, 0.5212, 0.8313], ["O", "2i", 0.3997, 0.9388, 0.1559], ["Br", "2i", 0.2981, 0.6677, 0.134]]}}, "measured": ["Measured at 90 K: a = 6.220 Å, b = 10.038 Å, c = 10.899 Å, α = 73.25°, β = 85.07° and γ = 89.25° (Journal of Organic Chemistry, 2010; COD 4025250). The relaxed volume is 6.0% smaller. In the measured cell, the relaxed fractional coordinates put the farthest atom 0.54 Å from its measured place."], "notes_on_the_results": {"notes": ["DFT reaches this structure both by itself and after a learned potential has taken the relaxation's first steps. No distortion of lower symmetry was looked for, except any that an order of spins or orbitals brings, so the crystal may be unstable against one.", "The crystal's relaxation moved far from the starting structure.", "Its volume ends 6% smaller than in the measured structure from which it began. The calculation leaves out thermal and zero-point expansion.", "The strongest bonds, judged by their lengths, form separate C₁₄H₁₃O₃Br groups, and the shortest contact between those is H–O at 2.29 Å. Between atoms other than H it is O–Br at 2.83 Å.", "No moments survive from a start with parallel spins.", "The band gap is indirect, from Γ to the zone-boundary point k = (0, 0, 0.5). The least direct gap lies at Γ. Here k is in the reciprocal axes of the conventional cell."]}, "run_times": {"relaxation_and_ground_state": ["The learned potential PET-MAD, first guess at the structure, which DFT may not use (62 atoms): 71 s on 4 vCPUs (AMD EPYC).", "r²SCAN+rVV10 single point, 2 runs (62 atoms, 16 k-points, spin-polarised): 9 to 24 s each on 16 vCPUs.", "r²SCAN+rVV10 relaxation, 5 runs (62 atoms): from 14 s (12 k-points, 12 steps) to 34 s (12 k-points, 14 steps) on 16 vCPUs, summing to 1.8 min.", "r²SCAN+rVV10 single point with band energies, 2 runs (62 atoms, 16 k-points): 16 s (bands at 29 k-points) and 63 s (bands at 81 k-points) on 16 vCPUs.", "Together these used 64 vCPU-minutes."]}}